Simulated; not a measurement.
{"material": "R-3m Bi(0001) on Pm-3m PrB₆(111)", "family": "joints between two conductors", "design": {"substrate": "PrB6", "film": "Bi", "fit": 1}, "method": "One abrupt interface between two stoichiometric slabs in vacuum, at 0 K, with the film strained to the substrate. Indices are on the axes of each space group's standard setting. Each crystal was relaxed beforehand in r²SCAN+rVV10 in VASP. The learned potential PET-MAD ranked its faces and endings, and with D3 chose the arrangement, and but for magnetic metals and some other magnets set the film's thinning and inner displacements and each slab's far face, which DFT holds as they are. r²SCAN+rVV10 in our DFT code (PAW, 480 eV, dipole correction) relaxed up to 6 Å on each side of the interface, and the same atoms of each slab alone, for up to three pairs of endings. The values are those of the pair with the highest work of separation less the cost of its two cuts, which is the potential's less what the bare slabs gain in DFT.", "check_against_measurements": {"summary": "The works were compared with published values for 30 pairs. The 6 pairs of solid elements, whose values rest on estimated surface energies, were 0.27 J/m² off (root mean square), but the 24 of a metal on a carbide, nitride or boride, mostly measured as liquid drops and then raised by 28% (the median by which the solid metals' calculated surface energies exceed their liquids' measured surface tensions), were 1.3 J/m² too high on average, and their differences hardly beat predicting none (1.15 against 1.26 J/m²). The work functions of 41 faces, nearly all of elements, were 0.31 eV off, and 0.11 eV too low on average. Works between other compounds, and the distance, are unchecked. About a fifth of the library was added after this comparison: most of its magnets, ordered alloys and semimetals, every crystal of over 24 atoms, and those with Pr, Nd or a noble gas.", "properties": {"work of separation": {"bar": "missed, with an error in a change of 1.18 J/m², against a bar of 0.45 and 1.44 for predicting no change", "least_change_taken_as_resolved": "1.45 J/m²"}, "contact potential": {"bar": "missed, with an error in a change of 0.41 eV, against a bar of 0.30 and 0.82 for predicting no change", "least_change_taken_as_resolved": "0.45 eV"}}}, "warnings": ["The 4f electrons of Pr are held in the core, as for a trivalent atom, by pslibrary's PAW files with an added f projector that was set by agreement with VASP.", "Nothing tests whether the two crystals would react, or whether this interface could be grown. Other faces, endings or oxygen contents can give very different values."], "substrate": {"formula": "PrB6", "space_group": "Pm-3m", "lattice_lengths_A": [4.135, 4.135, 4.135], "face": "(111)", "cells_in_the_ending": 1, "outer_planes_before_relaxing": "B₃, Pr at 0.5 Å, B₃ at 1.0 Å, B₃ at 2.4 Å", "bare_work_function_eV": 4.04}, "film": {"formula": "Bi", "space_group": "R-3m", "lattice_lengths_A": [4.524, 4.524, 12.052], "face": "(0001)", "cells_in_the_ending": 1, "outer_planes_before_relaxing": "Bi, Bi at 1.6 Å", "note": "The lattice lengths are the unstrained crystal's, and the bare levels the strained film's.", "bare_work_function_eV": 3.93}, "fit": "7 cells of Bi(0001) on 4 of PrB₆(111), with [1-540] along [10-1], in 118.5 Å² and 182 atoms; the film is strained by −2.3% and −2.3% in the plane and +3.4% along its normal", "values": {"work_of_separation_J_per_m2": 0.52, "shortest_distance_across_A": 2.64, "contact_potential_eV": -0.11}, "standard_errors": {}, "definitions": {"work_of_separation_J_per_m2": "The energy to part the interface into two relaxed slabs, with the film still strained.", "shortest_distance_across_A": "The shortest distance between an atom of the substrate and one of the film.", "contact_potential_eV": "The film's work function less the substrate's, on the bare faces that join."}, "search": ["the learned potential PET-MAD, with D3's dispersion, relaxed 32 placings, and has a work of separation of 0.54 J/m² for this one", "PrB₆ ends, before relaxing and in one cell of its face, in B₃, Pr at 0.5 Å, B₃ at 1.0 Å, B₃ at 2.4 Å", "Bi ends, before relaxing and in one cell of its face, in Bi, Bi at 1.6 Å", "the potential has no spin, and was given La in place of Pr"], "other_endings": [], "bonding": "shortest distance across 2.64 Å (Bi–B, the film's atom first); contacts within 1.17 times their covalent radii and 0.7 Å of both atoms' shortest: Bi–B 2.5 per nm² at 2.64–2.65 Å, Bi–Pr 2.5 per nm² at 3.46–3.47 Å", "structure": {"cell_A": [[11.696, 0.0, 0.0], [-5.848, 10.129, 0.0], [0.0, 0.0, 38.4]], "symbols": "B B B Pr B B B B B B Pr B B B B B B Pr B B B B B B Pr B B B B B B Pr B B B B B B Pr B B B B B B Pr B B B B B B Pr B B B B B B Pr B B B B B B Pr B B B B B B Pr B B B B B B Pr B B B B B B Pr B B B B B B Pr B B B B B B Pr B B B B B B Pr B B B B B B Pr B B B B B B Pr B B B B B B Pr B B B B B B Pr B B B Bi Bi Bi Bi Bi Bi Bi Bi Bi Bi Bi Bi Bi Bi Bi Bi Bi Bi Bi Bi Bi Bi Bi Bi Bi Bi Bi Bi Bi Bi Bi Bi Bi Bi Bi Bi Bi Bi Bi Bi Bi Bi", "substrate_atoms": 140, "positions_from_the_learned_potential_A": [[5.04, 0.46, 7.65], [2.93, 4.14, 7.65], [0.81, 0.46, 7.65], [-0.01, 3.38, 8.06], [3.78, 1.19, 8.39], [2.92, 2.68, 8.38], [2.06, 1.19, 8.38], [2.06, 2.19, 9.86], [2.92, 0.69, 9.87], [3.79, 2.19, 9.87], [5.85, 10.12, 10.42], [0.88, 2.87, 10.84], [-0.0, 4.39, 10.84], [-0.88, 2.87, 10.84], [-0.87, 3.88, 12.28], [0.0, 2.37, 12.28], [0.87, 3.88, 12.28], [2.92, 1.69, 12.8], [-2.05, 4.56, 13.27], [-0.0, 1.01, 13.28], [2.05, 4.56, 13.27], [4.97, 0.51, 14.71], [2.92, 4.05, 14.71], [0.88, 0.5, 14.72], [0.0, 3.36, 15.16], [3.79, 1.18, 15.7], [2.93, 2.68, 15.68], [2.05, 1.18, 15.7], [2.06, 2.19, 17.15], [2.92, 0.7, 17.18], [3.78, 2.19, 17.15], [5.84, 10.13, 17.56], [0.82, 2.94, 17.88], [0.0, 4.32, 17.88], [-0.82, 2.91, 17.99], [2.12, 5.53, 7.65], [0.0, 9.2, 7.65], [-2.12, 5.53, 7.65], [-2.93, 8.44, 8.06], [0.86, 6.26, 8.39], [0.0, 7.74, 8.38], [-0.86, 6.26, 8.38], [-0.87, 7.26, 9.86], [-0.0, 5.75, 9.87], [0.87, 7.25, 9.87], [8.77, 5.06, 10.42], [-2.05, 7.94, 10.84], [-2.93, 9.46, 10.84], [-3.8, 7.94, 10.84], [-3.8, 8.95, 12.28], [-2.92, 7.43, 12.28], [-2.05, 8.95, 12.28], [0.0, 6.75, 12.8], [-4.97, 9.62, 13.28], [-2.93, 6.08, 13.27], [-0.88, 9.63, 13.27], [2.04, 5.57, 14.7], [0.0, 9.12, 14.7], [-2.05, 5.58, 14.7], [-2.92, 8.43, 15.15], [0.86, 6.25, 15.66], [-0.0, 7.76, 15.66], [-0.87, 6.26, 15.66], [-0.86, 7.26, 17.12], [-0.01, 5.76, 17.13], [0.86, 7.25, 17.12], [-2.92, 5.07, 17.53], [-2.11, 7.97, 17.88], [-2.93, 9.39, 17.98], [-3.72, 7.95, 17.87], [10.89, 0.46, 7.65], [8.77, 4.14, 7.65], [6.66, 0.46, 7.65], [5.84, 3.38, 8.06], [9.63, 1.19, 8.39], [8.77, 2.68, 8.38], [7.91, 1.19, 8.38], [7.9, 2.19, 9.86], [8.77, 0.69, 9.87], [9.64, 2.19, 9.87], [0.0, 10.12, 10.42], [6.72, 2.87, 10.84], [5.84, 4.39, 10.84], [4.97, 2.87, 10.84], [4.97, 3.88, 12.28], [5.85, 2.37, 12.28], [6.72, 3.88, 12.28], [8.77, 1.69, 12.8], [3.8, 4.56, 13.28], [5.85, 1.02, 13.27], [7.89, 4.56, 13.27], [10.82, 0.51, 14.72], [8.77, 4.06, 14.72], [6.73, 0.51, 14.71], [5.85, 3.37, 15.15], [9.65, 1.2, 15.7], [8.78, 2.71, 15.7], [7.91, 1.2, 15.68], [7.91, 2.19, 17.15], [8.77, 0.7, 17.15], [9.63, 2.19, 17.17], [-0.01, 10.12, 17.53], [6.65, 2.91, 17.9], [5.85, 4.31, 17.9], [5.04, 2.92, 17.89], [7.97, 5.53, 7.65], [5.85, 9.2, 7.65], [3.73, 5.53, 7.65], [2.92, 8.44, 8.06], [6.71, 6.26, 8.39], [5.85, 7.74, 8.38], [4.99, 6.26, 8.38], [4.98, 7.26, 9.86], [5.85, 5.75, 9.87], [6.71, 7.25, 9.87], [2.93, 5.06, 10.42], [3.8, 7.94, 10.84], [2.92, 9.46, 10.84], [2.04, 7.94, 10.84], [2.05, 8.95, 12.28], [2.92, 7.43, 12.28], [3.8, 8.95, 12.28], [5.85, 6.75, 12.8], [0.88, 9.63, 13.27], [2.92, 6.07, 13.27], [4.97, 9.63, 13.28], [7.88, 5.58, 14.71], [5.84, 9.12, 14.72], [3.79, 5.57, 14.72], [2.93, 8.43, 15.15], [6.7, 6.25, 15.68], [5.83, 7.76, 15.7], [4.96, 6.26, 15.7], [4.98, 7.26, 17.17], [5.84, 5.76, 17.16], [6.71, 7.25, 17.15], [2.91, 5.08, 17.53], [3.74, 7.98, 17.99], [2.89, 9.37, 17.87], [2.11, 7.98, 17.88], [9.17, 0.48, 30.75], [1.66, 8.67, 29.1], [6.67, 0.96, 26.52], [9.18, 0.48, 24.87], [4.16, 1.46, 22.42], [6.66, 0.94, 20.8], [-0.85, 9.16, 30.75], [-2.52, 7.23, 29.1], [-3.35, 9.65, 26.52], [-0.84, 9.17, 24.87], [5.84, 10.12, 22.31], [-3.31, 9.71, 20.66], [2.49, 6.27, 30.75], [0.82, 4.33, 29.1], [-0.01, 6.75, 26.52], [2.49, 6.26, 24.87], [-2.45, 7.28, 22.28], [-0.01, 6.74, 20.54], [6.67, 7.71, 30.75], [5.0, 5.78, 29.1], [4.16, 8.2, 26.52], [6.67, 7.73, 24.87], [1.67, 8.58, 22.28], [4.2, 8.12, 20.66], [-1.69, 4.82, 30.75], [8.34, 2.89, 29.1], [7.51, 5.31, 26.52], [-1.69, 4.83, 24.87], [5.02, 5.77, 22.41], [7.52, 5.3, 20.78], [1.66, 1.92, 30.75], [5.83, 10.12, 29.1], [-0.85, 2.41, 26.52], [1.65, 1.93, 24.87], [8.33, 2.88, 22.41], [-0.93, 2.41, 20.65], [5.83, 3.37, 30.75], [4.16, 1.44, 29.1], [3.33, 3.86, 26.52], [5.84, 3.38, 24.85], [0.74, 4.36, 22.28], [3.32, 3.87, 20.79]], "relaxed_positions_A": [[5.04, 0.46, 7.65], [2.93, 4.14, 7.65], [0.81, 0.46, 7.65], [-0.01, 3.38, 8.06], [3.78, 1.19, 8.39], [2.92, 2.68, 8.38], [2.06, 1.19, 8.38], [2.06, 2.19, 9.86], [2.92, 0.69, 9.87], [3.79, 2.19, 9.87], [5.85, 10.12, 10.42], [0.88, 2.87, 10.84], [-0.0, 4.39, 10.84], [-0.88, 2.87, 10.84], [-0.87, 3.88, 12.28], [0.0, 2.37, 12.28], [0.87, 3.88, 12.28], [2.92, 1.69, 12.8], [-2.05, 4.56, 13.25], [0.0, 1.01, 13.26], [2.05, 4.55, 13.25], [4.98, 0.5, 14.69], [2.93, 4.04, 14.69], [0.89, 0.5, 14.69], [0.01, 3.38, 15.15], [3.81, 1.16, 15.68], [2.93, 2.68, 15.67], [2.05, 1.17, 15.67], [2.06, 2.18, 17.13], [2.93, 0.67, 17.14], [3.8, 2.18, 17.13], [5.84, 10.13, 17.45], [0.85, 2.94, 17.91], [0.03, 4.33, 17.92], [-0.81, 2.91, 17.99], [2.12, 5.53, 7.65], [0.0, 9.2, 7.65], [-2.12, 5.53, 7.65], [-2.93, 8.44, 8.06], [0.86, 6.26, 8.39], [0.0, 7.74, 8.38], [-0.86, 6.26, 8.38], [-0.87, 7.26, 9.86], [-0.0, 5.75, 9.87], [0.87, 7.25, 9.87], [8.77, 5.06, 10.42], [-2.05, 7.94, 10.84], [-2.93, 9.46, 10.84], [-3.8, 7.94, 10.84], [-3.8, 8.95, 12.28], [-2.92, 7.43, 12.28], [-2.05, 8.95, 12.28], [0.0, 6.75, 12.8], [-4.97, 9.62, 13.26], [-2.93, 6.08, 13.25], [-0.88, 9.62, 13.25], [2.05, 5.57, 14.68], [0.01, 9.11, 14.68], [-2.05, 5.58, 14.68], [-2.92, 8.44, 15.15], [0.88, 6.25, 15.64], [0.0, 7.76, 15.65], [-0.87, 6.24, 15.65], [-0.86, 7.25, 17.1], [0.0, 5.74, 17.1], [0.88, 7.25, 17.1], [-2.94, 5.09, 17.47], [-2.1, 7.94, 17.92], [-2.92, 9.37, 17.99], [-3.71, 7.92, 17.91], [10.89, 0.46, 7.65], [8.77, 4.14, 7.65], [6.66, 0.46, 7.65], [5.84, 3.38, 8.06], [9.63, 1.19, 8.39], [8.77, 2.68, 8.38], [7.91, 1.19, 8.38], [7.9, 2.19, 9.86], [8.77, 0.69, 9.87], [9.64, 2.19, 9.87], [0.0, 10.12, 10.42], [6.72, 2.87, 10.84], [5.84, 4.39, 10.84], [4.97, 2.87, 10.84], [4.97, 3.88, 12.28], [5.85, 2.37, 12.28], [6.72, 3.88, 12.28], [8.77, 1.69, 12.8], [3.8, 4.56, 13.26], [5.85, 1.02, 13.26], [7.89, 4.56, 13.26], [10.82, 0.51, 14.69], [8.78, 4.05, 14.69], [6.74, 0.51, 14.69], [5.85, 3.37, 15.14], [9.66, 1.19, 15.67], [8.79, 2.71, 15.68], [7.91, 1.19, 15.67], [7.92, 2.19, 17.13], [8.78, 0.68, 17.12], [9.66, 2.2, 17.14], [0.04, 10.13, 17.47], [6.66, 2.9, 17.91], [5.85, 4.31, 17.91], [5.04, 2.91, 17.91], [7.97, 5.53, 7.65], [5.85, 9.2, 7.65], [3.73, 5.53, 7.65], [2.92, 8.44, 8.06], [6.71, 6.26, 8.39], [5.85, 7.74, 8.38], [4.99, 6.26, 8.38], [4.98, 7.26, 9.86], [5.85, 5.75, 9.87], [6.71, 7.25, 9.87], [2.93, 5.06, 10.42], [3.8, 7.94, 10.84], [2.92, 9.46, 10.84], [2.04, 7.94, 10.84], [2.05, 8.95, 12.28], [2.92, 7.43, 12.28], [3.8, 8.95, 12.28], [5.85, 6.75, 12.8], [0.88, 9.63, 13.25], [2.93, 6.08, 13.25], [4.97, 9.62, 13.26], [7.89, 5.57, 14.69], [5.85, 9.11, 14.69], [3.8, 5.57, 14.69], [2.92, 8.44, 15.15], [6.72, 6.25, 15.67], [5.84, 7.77, 15.67], [4.96, 6.25, 15.68], [4.97, 7.26, 17.14], [5.84, 5.75, 17.13], [6.72, 7.25, 17.13], [2.91, 5.04, 17.47], [3.74, 7.97, 17.98], [2.89, 9.38, 17.91], [2.09, 7.98, 17.92], [9.16, 0.46, 30.72], [1.64, 8.66, 29.07], [6.65, 0.95, 26.48], [9.16, 0.45, 24.83], [4.2, 1.48, 22.36], [6.69, 0.95, 20.7], [-0.87, 9.14, 30.72], [-2.54, 7.21, 29.07], [-3.37, 9.63, 26.48], [-0.86, 9.14, 24.83], [5.86, 10.13, 22.23], [-3.27, 9.7, 20.58], [2.47, 6.25, 30.72], [0.8, 4.32, 29.07], [-0.03, 6.73, 26.48], [2.47, 6.24, 24.83], [-2.44, 7.28, 22.24], [0.0, 6.75, 20.48], [6.65, 7.69, 30.72], [4.98, 5.76, 29.07], [4.15, 8.18, 26.48], [6.65, 7.71, 24.82], [1.7, 8.59, 22.23], [4.21, 8.11, 20.58], [-1.7, 4.8, 30.72], [8.32, 2.87, 29.07], [7.49, 5.29, 26.48], [-1.71, 4.81, 24.83], [5.02, 5.75, 22.36], [7.52, 5.31, 20.7], [1.64, 1.91, 30.72], [5.82, 10.1, 29.07], [-0.87, 2.39, 26.48], [1.63, 1.9, 24.82], [8.31, 2.9, 22.36], [-0.93, 2.43, 20.6], [5.82, 3.35, 30.72], [4.14, 1.42, 29.07], [3.31, 3.84, 26.48], [5.81, 3.36, 24.81], [0.75, 4.37, 22.25], [3.32, 3.85, 20.71]], "largest_force_eV_per_A": 0.064}, "run_times": ["structure search with the learned potential PET-MAD and D3 (182 atoms): 385 s on 16 vCPUs (AMD EPYC).", "r²SCAN+rVV10 relaxation of a slab in our DFT code, 3 runs (42 to 182 atoms): 50 to 234 s each on 16 vCPUs (AMD EPYC, Intel Xeon).", "r²SCAN+rVV10 single point of a slab in our DFT code (182 atoms): 173 s on 60 vCPUs (AMD EPYC).", "r²SCAN+rVV10 single point of a slab in our DFT code, 2 runs (42 to 140 atoms): 69 to 117 s each on 16 vCPUs (Intel Xeon)."]}